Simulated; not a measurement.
{"material": "amorphous As₄₄Te₅₆", "family": "selector and phase-change alloys", "design": {"base": "Te", "second": "As", "second_percent": 44, "third": null, "third_percent": 0, "fourth": null, "fourth_percent": 0}, "nominal_atomic_percent": {"As": 44.0, "Te": 56.0}, "method": "One cell of this glass, which learned potentials quenched from the melt and DFT then relaxed. One cell's values scatter about the glass's. The melts were cooled under a load, which was chosen to bring six trial glasses near their measured densities. So fast a quench leaves more disorder than a real glass has, and the composition may really crystallise or unmix. VASP then calculated the cells in r²SCAN+rVV10 at one k-point, without spin. A cell counts as relaxed if no force is over 0.15 eV/Å. A learned potential proposes how the ions follow a strain or a field, and directions in which it slides are pinned. That can leave one cell's modulus a fifth too high. The moduli are Voigt's averages, an upper bound. Neighbours are counted within 0.4 Å of the sum of their covalent radii but not across four-membered rings, and their means are over the atoms. The mean bond length averages each kind of bond's median. The formation energy is from the elements' crystals and molecules, whose runs had their own cutoff and k-meshes, with no correction. The electrons' responses are plain r²SCAN's. The spectrum is of independent electrons on a finer mesh, with the empty bands raised by HSE06's shift. Tauc's line is fitted where α is 100,000 to 400,000 per cm. The index is at 1550 nm, from that spectrum alone. The index leaves out the defects' absorption, below the Tauc gap or under 0.25 eV in r²SCAN. A nearly gapless cell's index can be a fifth from the others'.", "check_against_measurements": {"summary": "Against measurements on chalcogenide films and glasses, this method's mean error, and its root-mean-square error in a change, were: density 3% low and 4% (32 cases, and 1 with no value); Young's modulus 14% low and 20% (32 cases); index 7% high and 11% (18 cases); dielectric constant κ 4% high and 24% (8 cases, and 2 with no value); Tauc gap 22% low and 29% (27 cases). Over amorphous materials of all sorts, they were 1% high and 2% for 50 bond lengths, and 1% high and 13% for 53 coordination numbers. Between like materials the Tauc gap did no better than predicting no change. There were too few cases to judge dielectric constant κ. No formation energy or thermal conductivity was compared.", "properties": {"density": {"bar": "met", "least_change_taken_as_resolved": "10%"}, "Young's modulus": {"bar": "missed, with an error in a change of 20%, against a bar of 13% and 44% for predicting no change", "least_change_taken_as_resolved": "22%"}, "refractive index": {"bar": "missed, with an error in a change of 11%, against a bar of 3.5% and 22% for predicting no change", "least_change_taken_as_resolved": "13%"}, "mean bond length": {"bar": "missed, with an error in a change of 2.7% among films, against a bar of 2% and 22% for predicting no change", "least_change_taken_as_resolved": "4%"}, "mean coordination number": {"bar": "missed, with an error in a change of 13% (15% among films), against a bar of 10% and 69% for predicting no change", "least_change_taken_as_resolved": "17%"}}, "failed": {"Tauc gap, between like materials": "an error in a change of 29%, against a bar of 9% and 24% for predicting no change"}}, "atoms_in_the_cell": {"As": 44, "Te": 56}, "density_g_per_cm3": 5.341, "youngs_modulus_gpa": 20.514, "mean_coordination": 2.48, "mean_bond_length_angstrom": 2.645, "formation_energy_ev_per_atom": 0.107, "refractive_index": 4.129, "tauc_gap_ev": 0.881, "bulk_modulus_gpa": 16.509, "shear_modulus_gpa": 7.934, "hse06_gap_between_levels_at_gamma_ev": 1.096, "failures": ["It gave no response to a field. Its Born charges missed their sum rule by over 0.1 e an atom, as a stalled run's can, and it is left out."], "structure_from_the_learned_potential": {"cubic_cell_side_angstrom": 14.582, "positions_angstrom": {"As": [[4.073, 6.306, 6.765], [9.756, 13.753, 12.975], [12.984, 6.914, 0.865], [11.249, 0.436, 7.77], [3.983, 0.344, 10.429], [1.234, 6.658, 13.443], [5.825, 5.343, 3.421], [12.261, 4.927, 12.068], [6.815, 13.799, 12.743], [2.843, 11.639, 12.265], [6.222, 13.964, 9.798], [8.234, 14.273, 5.838], [14.323, 5.293, 7.796], [4.928, 3.008, 6.082], [4.155, 1.071, 4.727], [7.013, 1.501, 13.684], [3.196, 9.368, 7.889], [0.567, 9.006, 14.021], [3.515, 5.542, 10.923], [6.85, 5.951, 13.491], [5.091, 8.577, 6.447], [0.7, 0.29, 3.258], [1.21, 4.651, 11.029], [7.156, 3.222, 5.038], [1.751, 11.994, 1.693], [9.64, 5.566, 8.974], [9.974, 13.042, 7.104], [3.821, 4.813, 4.79], [10.827, 12.145, 14.491], [5.423, 11.64, 9.432], [4.582, 5.301, 14.182], [4.179, 3.638, 12.359], [13.105, 14.521, 0.163], [3.248, 11.323, 6.377], [11.112, 10.6, 4.545], [5.608, 3.465, 1.737], [7.483, 12.928, 0.359], [14.567, 1.022, 5.504], [11.707, 12.874, 5.33], [11.513, 13.78, 11.179], [3.56, 7.129, 12.881], [8.189, 8.893, 10.613], [0.087, 9.667, 4.664], [9.962, 8.033, 9.07]], "Te": [[13.108, 10.859, 2.855], [6.865, 8.066, 0.519], [9.198, 11.717, 2.972], [3.978, 9.784, 4.36], [2.632, 2.025, 2.767], [1.342, 5.045, 0.956], [5.892, 13.975, 7.134], [9.899, 6.521, 3.364], [6.548, 2.878, 11.449], [0.163, 7.045, 9.803], [1.098, 9.783, 11.534], [4.228, 14.478, 13.045], [7.896, 4.331, 0.678], [12.224, 6.794, 6.765], [7.297, 11.834, 4.957], [8.65, 10.796, 13.736], [5.239, 10.529, 11.82], [8.025, 11.07, 9.088], [6.978, 1.503, 3.01], [12.658, 3.475, 8.911], [4.015, 13.317, 2.172], [13.26, 9.407, 6.908], [11.563, 3.348, 5.705], [9.679, 4.771, 11.483], [12.695, 11.349, 12.786], [13.209, 13.568, 8.713], [13.118, 6.707, 3.494], [2.299, 0.604, 6.618], [14.351, 3.609, 4.977], [2.87, 9.968, 0.34], [10.684, 14.191, 3.245], [1.379, 6.947, 2.954], [9.689, 1.557, 14.009], [1.505, 2.368, 12.884], [2.198, 3.647, 8.796], [10.319, 3.773, 3.282], [8.703, 8.747, 6.861], [2.408, 12.846, 9.858], [1.716, 7.49, 6.687], [12.48, 7.51, 11.622], [0.808, 11.977, 5.723], [13.364, 1.521, 12.676], [9.863, 7.89, 13.321], [6.011, 7.605, 9.954], [0.095, 1.526, 9.089], [11.156, 8.812, 0.968], [0.931, 13.531, 14.264], [7.024, 5.338, 8.598], [9.888, 0.906, 9.971], [8.366, 6.238, 5.763], [10.978, 11.19, 10.593], [13.401, 1.707, 2.124], [8.639, 2.42, 7.033], [5.739, 11.283, 1.379], [11.701, 4.757, 0.101], [4.662, 7.32, 2.084]]}}, "structure_relaxed_by_dft": {"cubic_cell_side_angstrom": 14.807, "positions_angstrom": {"As": [[4.237, 6.373, 6.923], [9.923, 14.127, 12.556], [13.079, 7.157, 0.597], [11.642, 0.271, 7.966], [4.017, 14.788, 10.416], [1.363, 6.794, 13.636], [6.039, 5.455, 3.565], [12.214, 4.974, 12.053], [6.639, 13.898, 12.928], [2.86, 11.602, 12.305], [6.339, 13.92, 9.93], [8.32, 14.554, 6.118], [14.504, 5.582, 7.691], [4.92, 3.115, 6.331], [4.156, 1.152, 4.983], [6.869, 1.476, 13.493], [3.666, 9.661, 7.958], [0.714, 9.049, 14.46], [3.623, 5.678, 11.115], [6.97, 5.881, 13.8], [5.365, 8.541, 6.433], [0.861, 0.317, 3.365], [1.318, 4.736, 11.277], [7.224, 3.391, 5.39], [1.716, 11.98, 1.686], [9.695, 5.646, 8.826], [9.94, 13.316, 7.557], [3.975, 4.935, 4.903], [10.74, 12.649, 14.346], [5.753, 11.492, 9.628], [4.668, 5.519, 14.726], [4.533, 3.838, 12.512], [13.35, 14.412, 0.529], [3.548, 11.433, 6.194], [11.18, 10.522, 4.863], [5.843, 3.465, 1.97], [7.343, 13.441, 0.454], [14.747, 0.906, 5.58], [11.698, 12.804, 5.782], [12.179, 14.663, 11.699], [3.752, 7.2, 13.132], [8.316, 8.595, 10.806], [0.053, 9.816, 4.752], [10.074, 8.075, 9.139]], "Te": [[13.215, 11.158, 3.187], [7.402, 8.145, 0.232], [9.166, 11.777, 3.173], [4.055, 9.599, 4.368], [2.652, 2.249, 3.109], [1.443, 5.127, 0.9], [5.877, 14.25, 7.327], [10.102, 6.644, 3.208], [6.332, 2.525, 11.097], [0.329, 7.346, 9.589], [0.921, 9.796, 11.91], [4.085, 14.496, 13.04], [8.07, 4.218, 0.719], [12.352, 6.766, 6.509], [7.26, 12.179, 5.233], [8.519, 11.23, 14.155], [5.261, 10.47, 11.999], [8.369, 11.115, 9.891], [7.038, 1.577, 3.439], [12.773, 4.016, 8.991], [3.893, 13.117, 2.699], [13.18, 9.49, 6.794], [11.703, 3.473, 5.864], [9.634, 5.118, 11.419], [12.629, 11.477, 12.906], [13.376, 13.297, 8.886], [13.401, 6.833, 3.235], [2.203, 0.602, 6.816], [14.472, 3.489, 5.064], [3.042, 10.107, 0.342], [10.618, 14.085, 3.7], [1.391, 7.039, 2.891], [9.469, 1.558, 13.894], [2.199, 2.684, 12.814], [1.997, 3.55, 8.986], [10.187, 3.868, 3.542], [8.98, 9.392, 7.093], [2.481, 12.627, 9.87], [1.965, 7.791, 6.996], [12.93, 7.435, 11.578], [1.031, 12.026, 5.844], [13.162, 1.479, 13.537], [9.854, 8.419, 13.501], [6.093, 7.561, 9.906], [14.628, 1.951, 9.433], [11.329, 9.134, 0.937], [1.001, 13.698, 14.609], [7.09, 5.318, 8.483], [10.841, 1.548, 10.148], [8.229, 7.551, 5.051], [12.053, 11.235, 10.207], [13.704, 1.611, 2.249], [8.679, 2.443, 7.322], [5.819, 11.577, 1.482], [11.634, 5.097, 14.733], [4.857, 7.279, 1.959]]}}, "run_times": ["melt and quench on a learned NEP in LAMMPS, and an anneal on PET-MAD-S 1.6, 6 runs (100 atoms): 981 to 1,461 s each on 4 vCPUs (AMD EPYC).", "r²SCAN+rVV10 relaxation in VASP, 6 runs (100 atoms): 538 to 1,918 s each on 16 vCPUs (AMD EPYC, Intel Xeon).", "r²SCAN response to a field in VASP, with no result, 3 runs: 68 to 7,917 s each on 16 vCPUs (AMD EPYC, Intel Xeon).", "r²SCAN+rVV10 elastic constants in VASP, 6 runs (100 atoms): 1,079 to 1,540 s each on 16 vCPUs (AMD EPYC, Intel Xeon).", "HSE06 levels in VASP, 4 runs (100 atoms): 178 to 246 s each on 16 vCPUs (AMD EPYC).", "r²SCAN optical spectrum in VASP, 4 runs (100 atoms): 605 to 764 s each on 16 vCPUs (AMD EPYC, Intel Xeon).", "r²SCAN response to a field in VASP (100 atoms): 3,885 s on 16 vCPUs (AMD EPYC)."]}